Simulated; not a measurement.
{"formula": "MgVRh2", "space_group": "P4/mmm", "property": "electric field gradients and quadrupole couplings", "method": {"name": "r²SCAN", "program": "our DFT code", "known_error": "In our tests on 74 crystals, none a known magnet or with a U, 83 quadrupole couplings lay typically 10% from the measured ones, but small ones can be far off, and in four salts with nearly degenerate d orbitals Fe's Mössbauer splittings were mostly 1.6 to 3 times too large."}, "notes": ["The gradients are for atoms at rest. Vzz is the tensor's principal value of largest size. A coupling is the size of eQVzz/h, for the isotope's tabulated quadrupole moment Q (Stone, IAEA, INDC(NDS)-0833, 2021).", "The remaining notes are on the crystal's structure and ground state.", "r²SCAN can give a metal moments that are too large, or that the real one lacks, and can choose the wrong order."], "caution": "Some of these results are doubtful; see the notes after them.", "values": {"sites": {"Mg": {"Vzz_1e21_V_per_m2": -0.01}, "V": {"Vzz_1e21_V_per_m2": -1.7, "asymmetry": 0.91, "Vzz_axis": "at right angles to c (towards a neighbouring V)", "isotope": "51V", "quadrupole_coupling_size_MHz": 2.14, "highest_NQR_line_MHz": 0.419}, "Rh": {"Vzz_1e21_V_per_m2": -2.03, "asymmetry": 0.31}}}, "structure": {"cell": {"a": 2.99, "c": 6.337}, "sites": [["Mg", "1a", 0, 0, 0], ["V", "1b", 0, 0, 0.5], ["Rh", "2h", 0.5, 0.5, 0.2646]], "relaxed_in": "r²SCAN", "starting_structure": "a calculated one from the Alexandria database"}, "ground_state": {"method": "r²SCAN", "program": "our DFT code", "energy_above_hull_meV_per_atom": 12, "magnetic_order": "antiferromagnetic"}, "repeats": [{"of": "a calculation of field gradients", "report": ["Electric field gradients at V, by VASP in r²SCAN, for the crystal at rest. Vzz is the tensor's principal value of largest size, in 10²¹ V/m², and η its asymmetry. C_Q is the size of eQVzz/h, for ⁵¹V, which has spin 7/2 and Q = −52 mb. Every atom is held where it was in our DFT code's calculation of the field gradients.", "V: Vzz = −1.58 at right angles to c (towards a neighbouring V) and η = 0.94, so ⁵¹V has C_Q = 1.99 MHz and its highest NQR line at 0.386 MHz.", "Vzz at other sites: Mg −0.01 (with η = 0.96, so of unsure sign), Rh −1.89 to +1.23.", "In our tests in r²SCAN, gradients of over 10²¹ V/m² differed between the two codes by 2.5% in the median, and by 14% or more at one site in ten.", "The number of sites follows from the structure, which the repeat holds, so it isn't checked."]}], "notes_on_the_results": {"notes": ["By Löwdin's projections, V's d orbitals hold 3.77 electrons, and dxy + dx²−y² − (dxz + dyz)/2 − dz² is −0.13, with z along the axis of Vzz. These counts move charge from anions to cations, so they compare only between sites with like neighbours, and to about 0.03 electron. A positive imbalance makes Vzz more positive, but uneven p orbitals, which aren't counted, often outweigh it.", "At Mg and Rh, a coarser mesh of k-points may change the gradient by up to a quarter, or by 0.04 × 10²¹ V/m² where it is small.", "At Mg the asymmetry comes out as 0.36, and 25Mg's coupling and highest NQR line as 0.049 and 0.014 MHz. Only Vzz is given as a value, and it shows only that the gradient is near zero, since in a metal so small a one may be mostly the k-mesh's noise.", "The gradients are those of the magnetic state, whose order, uneven filling of the orbitals or slight distortion can give a site a gradient or an asymmetry that the structure's symmetry forbids. Where it makes a site's atoms differ, the largest is given. Vzz runs from −2.03 to +0.85 at Rh. An NQR line leaves out the hyperfine field of that order, which would split it.", "Where the asymmetry is near 1, Vzz's sign and axis say little.", "The remaining notes are on the crystal's structure and ground state.", "In its magnetic order, a distortion strains the crystal by up to 0.3% and shifts atoms by up to 0.10 Å, which is averaged out in the structure that is given."]}, "run_times": {"this_property": ["Our DFT code, r²SCAN single point with electric field gradients, 2 runs (16 atoms, spin-polarised): 60 s (396 k-points) and 97 s (840 k-points) on 16 vCPUs (AMD EPYC).", "Our DFT code, r²SCAN single point (16 atoms, 1,024 k-points, spin-polarised): 2.5 min on 16 vCPUs (AMD EPYC).", "Together these used 82 vCPU-minutes."]}}